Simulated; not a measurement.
{"formula": "Sr2SeO5", "space_group": "I4mm", "property": "orbital make-up of the electronic states", "method": {"name": "r²SCAN, with Löwdin's projections of the states", "program": "our DFT code", "known_error": "In our tests on 61 crystals, our DFT code and VASP agreed within 0.05 eV on a centre and 1 point on a share nine times in ten, but another choice of orbitals often changes a share by 10 to 60% of itself, and typically moves a centre by 0.1 eV, or by 0.3 for an early metal's d and 0.7 for a metal's p."}, "notes": ["Our DFT code projects the states on free atoms' orbitals, made orthogonal by Löwdin's method, and our own script averages over energy, so counts and shares are approximate.", "A shell's centre is the mean energy of the middle 80% of its filled states, over all its element's atoms, and its marks are the means around their 10% and 90% points. Its count includes its share of the bonds, so a formally empty shell has one too.", "What a shell has below the lowest energy that is counted, as in the 2s bands of N, O and F, is left out, so its count can be short.", "Energies are from the valence-band top, and states are counted down to −12 eV. A shell may have gaps between its marks, so its centre is a mean and needn't be a level. Weight in a distant band can pull a mark far out, and the centre too.", "The shares of the highest filled and the lowest empty state are means over any states that are degenerate with them. Those within 0.3 eV can differ, since a flatter band nearby can outweigh that state.", "The empty d shell of Sr is projected on for the shares, and not for the counts.", "The d shell of Sr is wide enough to take in part of the neighbours' states, so its weight in the filled states can be too high.", "These states are calculated without spin–orbit coupling, which would split Se 4p.", "The remaining notes are on the crystal's structure and ground state.", "The gap in r²SCAN is typically 20 to 30% too narrow, by our tests."], "caution": "Some of these results are doubtful; see the notes after them.", "values": {"filled_shells": {"Se 4p": {"electrons_per_atom": 1.4, "centre_eV": -5.71, "lower_mark_eV": -6.1, "upper_mark_eV": -5.4}, "O 2p": {"electrons_per_atom": 5.0, "centre_eV": -2.29, "lower_mark_eV": -5.7, "upper_mark_eV": -0.7}}, "shares_within_0.3_eV_of_the_valence_band_top_percent": {"O 2p": 96, "Sr 4d": 3, "the rest": 1}, "shares_within_0.3_eV_of_the_conduction_band_bottom_percent": {"O 2p": 39, "Se 4p": 7, "Sr 4d": 6, "the rest": 48}, "shares_of_the_highest_filled_state_percent": {"O 2p": 99, "Sr 4d": 1, "the rest": 1}, "shares_of_the_lowest_empty_state_percent": {"O 2p": 36, "Sr 4d": 6, "Se 4p": 6, "the rest": 52}}, "structure": {"cell": {"a": 5.742, "c": 7.209}, "sites": [["Sr", "4b", 0, 0.5, 0], ["Se", "2a", 0, 0, 0.2314], ["O", "2a", 0, 0, 0.0017], ["O", "8c", 0.2128, 0.2128, 0.2826]], "relaxed_in": "r²SCAN", "starting_structure": "a calculated one from the Alexandria database"}, "ground_state": {"method": "r²SCAN", "program": "our DFT code", "energy_above_hull_meV_per_atom": 89, "magnetic_order": "none"}, "notes_on_the_results": {"notes": ["The rest of the states lies in shells that aren't named, such as most elements' outer s, or in no orbital, as between the atoms. At the conduction-band bottom it is so large that the named shells are a poor description. Most metals' empty p shells aren't projected on, so their neighbours' counts and shares take in part of that weight."]}, "run_times": {"this_property": ["Our DFT code, r²SCAN single point with density of states, 2 runs (8 atoms, 6×6×6 k-mesh, 14×14×14 k-mesh for the density of states): 15 to 16 s each on 16 vCPUs (AMD EPYC).", "Of these, the runs added for the analysis of the shells (methods run: r²SCAN) used 4.3 vCPU-minutes.", "Of these, the runs added for the analysis of the band edges (methods run: r²SCAN) used 4.0 vCPU-minutes.", "A calculation may also rest on runs that weren't added for it."]}}